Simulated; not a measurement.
{"formula": "NiPt", "space_group": "R-3m", "property": "surface energy and work function", "of": {"face": "(1 0 -1 1)", "termination": "half a plane of Ni, with Pt at 1.15 Å beneath it as cut"}, "method": {"name": "r²SCAN on a slab", "program": "dft", "known_error": "In our r²SCAN tests on four faces of Fe and Ni, work functions were 0.25 to 1.0 eV too low, and Fe's mean surface energy matched measurement; other magnets' are untested."}, "notes": ["The slab was started in the crystal's magnetic order, and no other was tried at the face.", "The surface stress is rough: in our test on one face of a metal, it went from 0.8 to 1.9 N/m with the mesh and the thickness.", "The moments are sizes, for each element's outermost atoms, however deep those lie. Each is within a sphere whose radius is about 0.4 of its atom's shortest bond, so a change in that bond at the face changes the value by that alone.", "The cut leaves half of one plane on each side, and a face that ends in a whole plane can have very different values.", "The cut breaks 25.8 Ni–Pt (2.63 Å), 17.2 Ni–Ni (2.70 Å) and 17.2 Pt–Pt (2.70 Å) bonds per nm², for the two new faces together.", "The slab is bare and stoichiometric. A learned potential (PET-OMat) chose its cut and starting positions, from which r²SCAN relaxed it. A reconstruction may have been missed, and no other thickness was tried.", "The values leave out spin–orbit coupling.", "The remaining notes are on the crystal's structure and ground state.", "r²SCAN can give a metal moments that are too large, or that the real one lacks, and can choose the wrong order."], "caution": "The crystal's structure or ground state is in some doubt; see the notes after the results.", "structure": {"cell": {"a": 2.702, "c": 12.707}, "sites": [["Ni", "3a", 0, 0, 0], ["Pt", "3b", 0, 0, 0.5]], "relaxed_in": "r²SCAN", "starting_structure": "a calculated one from the Materials Project", "slab": {"atoms": 28, "thickness_A": 16.1, "surface_cell": {"a": 2.7, "b": 8.61, "gamma": 90.0}}}, "values": {"surface_energy_J_per_m2": 2.29, "work_function_eV": 5.02, "tensile_surface_stress_averaged_over_directions_N_per_m": 1.9, "outer_atoms_move_out_from_slab_middle_A": {"Ni": -0.24}, "moment_within_spheres_of_topmost_atoms_μB": {"Ni": 1.12}, "their_moment_within_spheres_in_the_crystal_μB": {"Ni": 1.02}}, "ground_state": {"method": "r²SCAN", "program": "dft", "energy_above_hull_meV_per_atom": 20, "magnetic_order": "ferromagnetic"}, "notes_on_the_results": {"notes": ["Another cut of this face gives 2.19 J/m², as the mean of its two sides.", "The remaining notes are on the crystal's structure and ground state.", "The crystal lies 20 meV per atom above another structure of this formula, one from the Materials Project in space group P4/mmm."]}, "run_times": {"this_property": ["The learned potential PET-OMat, first guess at the structure, which DFT may not use (2 atoms): 8 s on 4 vCPUs (AMD EPYC).", "The learned potential PET-OMat, screening and relaxations of candidate slabs, 3 runs (at most 96 atoms): from 19 s (1 face) to 94 s (12 faces) on 16 vCPUs (AMD EPYC), summing to 2.3 min.", "r²SCAN relaxation in a fixed cell, 4 runs (spin-polarised, cell with vacuum): from 20 s (8 atoms, 196 k-points, 4 steps) to 3.1 min (28 atoms, 70 k-points, 6 steps) on 16 vCPUs (AMD EPYC), summing to 6.3 min.", "r²SCAN single point, 4 runs (spin-polarised): from 51 s (4 atoms, 4,060 k-points) to 3.3 min (14 atoms, 240 k-points, cell with vacuum) on 16 vCPUs (AMD EPYC), summing to 7.7 min.", "r²SCAN single point, 4 runs (spin-polarised): from 55 s (2 atoms, 6,400 k-points) to 2.2 min (2 atoms, 7,200 k-points) on 4 vCPUs (AMD EPYC), summing to 6.4 min.", "Together these used 4.8 vCPU-hours.", "These runs were for 4 cuts of its faces together."]}}